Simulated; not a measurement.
{"formula": "LaAlIrO6", "space_group": "P-31c", "property": "lattice thermal conductivity", "of": {"temperature_K": 600}, "method": {"name": "the phonons' Boltzmann equation with three-phonon, four-phonon and isotope scattering but none by spins, and wave-like tunnelling between branches, on forces from r²SCAN", "program": "The DFT code, phono3py 4.13 and FourPhonon 1.3, with our own scripts for the force constants", "known_error": "In our test of r²SCAN near 300 K on 44 crystals that are bonded in three dimensions, it lay typically 13% above single crystals' measured values and 50% above polycrystals', and one in ten was off by a factor of 2. None of those was a metal or a magnet, or held hydrogen."}, "notes": ["The crystal is taken as perfectly ordered, and any mixing of its elements on one kind of site, as in a solid solution, would usually lower the conductivity, and greatly if their masses differ widely.", "The conductivity is a mean over directions, for the perfect lattice as it is at 0 K, whether or not that survives to this temperature.", "The force constants were fitted to the forces in 40 randomly displaced supercells, with Born charges found by perturbation theory with PBEsol+U, on the crystal as relaxed in that, with a U of 2.5 eV on Ir.", "The strongest bonds set the cubic forces' share, which says little of a loosely held atom.", "The carriers' medians are weighted by the heat that each mode carries, and that of the free path needn't be the product of the other two. These medians follow whichever modes still carry the heat, so more scattering can raise them.", "Branches are counted from the lowest at each wavevector.", "The phonons' mesh has 405 wavevectors, and a listed mode's share of the heat is that of all its equivalent wavevectors together. The modes nearest Γ also stand for the longer waves that the mesh misses, so their shares, and those of the lowest frequencies, depend on the mesh.", "Tunnelling between branches is in the conductivity, and is left out of the shares of the heat and of the medians.", "The heat capacity and the diffusivity too are the vibrations' alone.", "Wavevectors q are in the reciprocal axes of the conventional cell.", "The values leave out spin–orbit coupling.", "The remaining notes are on the crystal's structure and ground state.", "The magnetic orders were compared without spin–orbit coupling, which is strong on Ir, and can change which is lowest.", "r²SCAN can choose the wrong magnetic order, or give one to a crystal that really has none."], "caution": "Some of these results are doubtful; see the notes after them.", "structure": {"cell": {"a": 5.056, "c": 10.434}, "sites": [["La", "2b", 0, 0, 0], ["Al", "2c", "1/3", "2/3", 0.25], ["Ir", "2d", "2/3", "1/3", 0.25], ["O", "12i", 0.0035, 0.3739, 0.1488]], "relaxed_in": "r²SCAN", "starting_structure": "a calculated one from the Alexandria database"}, "values": {"conductivity_W_per_m_K": 2.5, "conductivity_by_axis_W_per_m_K": {"a": 2.7, "b": 2.7, "c": 2.2}, "isotopically_pure_conductivity_W_per_m_K": 2.5, "conductivity_in_100_nm_grains_W_per_m_K": 2.2, "conductivity_by_axis_within_one_100_nm_grain_W_per_m_K": {"a": 2.3, "b": 2.3, "c": 1.9}, "frequency_below_which_heat_is_carried_in_100_nm_grains_cm-1": {"50%": 70, "90%": 229}, "percent_of_heat_by_the_lowest_three_branches_in_100_nm_grains": 52, "lattice_thermal_diffusivity_mm2_per_s": 0.85, "isochoric_heat_capacity_MJ_per_m3_K": 2.96, "heat_carriers": {"median_free_path_nm": 8.0, "median_speed_km_per_s": 2.7, "median_lifetime_ps": 3.3, "percent_of_heat_capacity_that_carries_half_the_heat": 1.4}, "frequency_below_which_heat_is_carried_cm-1": {"50%": 63, "90%": 205}, "percent_of_heat_by_frequency_cm-1": {"0 to 50": 27, "50 to 100": 48, "100 to 150": 8, "150 to 200": 6, "200 to 250": 3, "250 to 300": 2, "300 to 350": 1, "over 350": 4}, "percent_of_heat_by_branch": {"1": 15, "2": 19, "3": 24, "4": 8, "5": 8, "6": 3, "7 to 54": 23}, "modes_that_carry_the_most_heat": [{"branch": 3, "at": "q = (1/9, 0, 0)", "equivalent_wavevectors": 6, "frequency_cm-1": 52, "speed_km_per_s": 5.9, "lifetime_ps": 10, "percent_of_heat": 8.8}, {"branch": 2, "at": "q = (1/9, 0, 1/5)", "equivalent_wavevectors": 12, "frequency_cm-1": 31, "speed_km_per_s": 3.4, "lifetime_ps": 11, "percent_of_heat": 5.0}, {"branch": 3, "at": "q = (1/9, 0, 1/5)", "equivalent_wavevectors": 12, "frequency_cm-1": 61, "speed_km_per_s": 5.4, "lifetime_ps": 3.9, "percent_of_heat": 4.5}, {"branch": 3, "at": "q = (0, 0, 1/5)", "equivalent_wavevectors": 2, "frequency_cm-1": 34, "speed_km_per_s": 5.2, "lifetime_ps": 25, "percent_of_heat": 4.3}, {"branch": 1, "at": "q = (1/9, 0, 1/5)", "equivalent_wavevectors": 12, "frequency_cm-1": 30, "speed_km_per_s": 3.4, "lifetime_ps": 9.3, "percent_of_heat": 4.2}, {"branch": 5, "at": "q = (1/9, 0, 2/5)", "equivalent_wavevectors": 12, "frequency_cm-1": 78, "speed_km_per_s": 4.2, "lifetime_ps": 4.2, "percent_of_heat": 2.3}, {"branch": 2, "at": "q = (1/9, 0, 0)", "equivalent_wavevectors": 6, "frequency_cm-1": 31, "speed_km_per_s": 3.6, "lifetime_ps": 7.0, "percent_of_heat": 2.2}, {"branch": 2, "at": "q = (1/9, 0, 2/5)", "equivalent_wavevectors": 12, "frequency_cm-1": 48, "speed_km_per_s": 3.0, "lifetime_ps": 6.3, "percent_of_heat": 1.7}], "heat_capacity_weighted_anharmonic_linewidth_percent_of_frequency": 3.5, "cubic_forces_at_classical_thermal_displacements_percent_of_harmonic": 20, "four_phonon_percent_of_heat_carrying_phonons_scattering": 9, "tunnelling_percent_of_conductivity": 17}, "ground_state": {"method": "r²SCAN", "program": "dft", "energy_above_hull_meV_per_atom": 16, "magnetic_order": "antiferromagnetic", "kind_of_order_is_decided_in_this_method": false}, "notes_on_the_results": {"notes": ["The forces are those of the antiferromagnetic state that was calculated, at 0 K. Its spins then have less symmetry than the crystal, so the fit averages the force constants over their domains, and misses the harmonic forces by 1.1%. Heat that the spins carry is left out, and so is their scattering of phonons. That scattering would lower the lattice's part, above all where the spins are disordered. In our test at 300 K, MnF₂, MnO and MnTe, and NiO and Fe₂O₃ with a U, came out at 0.7 to 1.4 times their measured conductivities, but Cr₂O₃ at 3.4 times.", "The conductivity would be 9% higher without four-phonon scattering, and 1% higher in the relaxation-time approximation.", "Our own correction for the longest sound waves, which phono3py's mesh samples poorly, gives 10% of the conductivity.", "The grains' walls are taken to scatter every phonon. The conductivity in grains includes 0.43 W/(m K) of tunnelling, which was calculated again with the walls' scattering added to the modes' widths. The values by axis within one grain include tunnelling.", "Tunnelling isn't calculated again for the mean values without four-phonon scattering and with one isotope of each element, but is held at 0.43 W/(m K).", "By the fitted force constants, the lowest optical mode at Γ is 74 cm⁻¹, moving the atoms mostly perpendicular to c, with 62% of its kinetic energy on Ir and 30% on O; and the lowest mode of the waves that double the cell, at M, is 25 cm⁻¹, moving the atoms mostly perpendicular to c, with 55% of its kinetic energy on La, 24% on Ir and 18% on O. Under 40 cm⁻¹ the fit can be off by tens of cm⁻¹, and can hide a weak instability. A mode can be low because its atoms are heavy, so these shares needn't show which atom is held most loosely.", "A separate calculation of its harmonic spectrum, by frozen waves, found no imaginary mode at its own wavevectors.", "The remaining notes are on the crystal's structure and ground state.", "The magnetic order is undecided, since the states that were compared may fill their orbitals differently.", "Without a U, the gap in r²SCAN of a compound with moments on an open d shell can be several times too narrow."]}, "run_times": {"this_property": ["Drawing of randomly displaced supercells: 2 s on 4 vCPUs (AMD EPYC).", "r²SCAN single point, 44 runs (spin-polarised): from 28 s (144 atoms, 4 k-points) to 3.0 min (180 atoms, 9 k-points) on 16 vCPUs (AMD EPYC), summing to 51 min.", "PBEsol+U single point (36 atoms, 24 k-points, spin-polarised): 23 s on 4 vCPUs (AMD EPYC).", "PBEsol+U single point, 2 runs (36 atoms, spin-polarised): 16 s (90 k-points) and 20 s (96 k-points) on 16 vCPUs (AMD EPYC).", "PBEsol+U relaxation (36 atoms, 54 k-points, spin-polarised, 5 steps): 25 s on 16 vCPUs (AMD EPYC).", "PBEsol+U single point with band energies, 3 runs (36 atoms, 90 k-points, spin-polarised): from 23 s (bands at 10 k-points) to 71 s (bands at 122 k-points) on 16 vCPUs (AMD EPYC), summing to 2.2 min.", "PBEsol+U DFPT permittivity and Born charges with their ground state (36 atoms, 90 k-points, further k-points of its own for the field's response, spin-polarised): 3.8 min on 16 vCPUs (AMD EPYC).", "phono3py and FourPhonon, phonon Boltzmann transport with three-phonon scattering and randomly sampled four-phonon processes, after a fit of force constants to given forces (18 atoms, 405 three-phonon q-points): 5.3 min on 16 vCPUs (AMD EPYC).", "Together these used 17 vCPU-hours."]}}